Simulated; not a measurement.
{"formula": "Mo2N", "space_group": "Pmmn", "property": "pair of antisites", "of": {"defect": "Mo and N on each other's sites", "ends_as": "another defect, in which an exchanged atom lies far from the site that it was given", "charge": 0}, "method": {"name": "r²SCAN supercell, relaxed in a fixed cell", "program": "dft", "known_error": "It wasn't checked against measurement; in our tests larger cells changed it by up to 0.52 eV, and may change it by more where the two atoms aren't neighbours or leave their sites."}, "notes": ["Two nearby atoms of unlike elements, from among Mo and N, were exchanged in a supercell of 72 atoms that repeats every 10.3 Å, and all atoms were relaxed in the fixed cell.", "An element's sites are numbered in the order in which the structure lists them."], "values": {"energy_to_exchange_two_nearby_atoms_eV": 9.89}, "structure": {"origin_choice": 2, "cell": {"a": 2.882, "b": 4.187, "c": 5.944}, "sites": [["Mo", "2a", 0.25, 0.25, 0.1166], ["Mo", "2a", 0.25, 0.25, 0.6646], ["N", "2b", 0.25, 0.75, 0.6208]], "relaxed_in": "r²SCAN", "starting_structure": "a calculated one from the Open Quantum Materials Database"}, "ground_state": {"method": "r²SCAN", "program": "dft", "energy_above_hull_meV_per_atom": 2, "magnetic_order": "none"}, "notes_on_the_results": {"notes": ["The cheapest pair that stays exchanged is Mo1–N (3.66 Å), whose exchange takes 9.89 eV.", "The exchanged N ends 2.0 Å from the site that it was given, so the energy is that of what the swap turns into, and not of a plain pair of antisites. The distances that shorten by 0.4 Å or more, to under 3.6 Å, are 2 Mo–N from 2.85 to 1.99 Å, 1 Mo–Mo from 3.66 to 2.74 Å, 4 Mo–N from 2.91 to 2.13 Å, 1 Mo–N from 4.19 to 2.27 Å, 2 Mo–Mo from 3.94 to 3.50 Å, 1 Mo–N from 4.97 to 2.78 Å and 6 more, which may include new bonds. In all, 1 N and 2 Mo move by 0.8 to 2.0 Å.", "One Mo lies 5.7 Å away, about as far as the supercell reaches, yet its bond to one N, which is 4.7 Å from the defect, goes from 2.23 to 2.11 Å. So the distortion may be that of the defect and its copies together, and a lone one's may differ. A learned potential (PET-OMat) gave DFT its first guess, and looked for other minima only for other pairs. Mo2–N (2.23 Å), Mo1–N (2.12 Å), Mo2–N (2.11 Å), Mo1–N (3.61 Å) and Mo2–N (3.57 Å) don't count, since on relaxing one of the two atoms goes back to its own site, or to another site of its element, or a like atom takes the site that it left. But the exchange of Mo2–N (2.23 Å) then leaves another defect, with an atom of N 2.8 Å from the nearest N site. That takes only about 1.2 eV, on the relaxation's k-points and with no further check, so the crystal may disorder more easily than its swap suggests. The relaxation kept any symmetry that the pair has, which may be all that stops its atoms from going back."]}, "run_times": {"this_property": ["The learned potential PET-OMat, relaxations of a supercell with an antisite pair, 2 runs (72 atoms, 3 defect positions): 34 to 64 s each on 16 vCPUs (AMD EPYC).", "r²SCAN relaxation in a fixed cell, 8 runs (72 atoms, 3×3×3 k-mesh): from 66 s (5 steps) to 4.3 min (17 steps) on 16 vCPUs (AMD EPYC), summing to 18 min.", "r²SCAN single point, 15 runs (72 atoms): from 77 s (3×3×3 k-mesh, spin-polarised) to 3.5 min (192 k-points) on 16 vCPUs (AMD EPYC), summing to 29 min.", "r²SCAN single point, 2 runs (6 atoms): 7 s (324 k-points) and 19 s (2,304 k-points) on 4 vCPUs (AMD EPYC).", "Together these used 13 vCPU-hours.", "Its runs, timed or not, include those on the perfect crystal."]}}